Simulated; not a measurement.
{"formula": "Fe2CuAl3", "space_group": "P4/mmm", "property": "relaxed structure and formation energy", "method": {"name": "r²SCAN", "program": "dft", "known_error": "On magnetic metals in our tests, it missed measured formation enthalpies by 0.08 eV per atom and volumes by 2% on average. Its competing phases and elements may have used any of our builds. Put on one zero, their energies agreed within 0.13 meV per atom in nine of ten, but about one magnetic run in fifty ended in another state."}, "notes": ["A learned potential took the relaxation's first steps, and DFT finished it. No distortion of lower symmetry was looked for, except any that an order of spins or orbitals brings, so the crystal may be unstable against one.", "The hull is built from a list of measured and predicted phases of these elements, in the same method. Most of those were relaxed by a learned potential and then loosely by DFT, which in a few left the potential's cell as it was.", "In our tests the cohesive energies of 22 transition metals missed by 0.4 eV per atom on average, and a compound carries its elements' errors in proportion.", "The states at the Fermi level are averaged over about 0.1 eV.", "A label such as Al1 counts that element's sites, in the structure's order.", "The formation energy is relative to ferromagnetic bcc Fe, fcc Cu and fcc Al.", "Our list of phases has no other structure of this formula, so none was compared.", "r²SCAN puts the magnetic metals Cr, Fe and Co too low in energy beside many of their compounds, so one that has been made can seem unstable, most of all where that element is among its competing phases. In our tests, the formation energies of CoSb, Co₂P, Zr₂Co, HfCo₂, FeGe, FeSi and Cr₃Si lay about 0.1 to 0.2 eV per atom above measured ones, but those of Pt's alloys with Cr or Fe (CrPt₃, FePt, FePt₃ and Fe₃Pt) lay about as far below.", "r²SCAN can give a metal moments that are too large, or that the real one lacks, and can choose the wrong order."], "values": {"formation_energy_eV_per_atom": -0.207, "energy_above_hull_meV_per_atom": 44, "cohesive_energy_eV_per_atom": 4.21, "band_gap_eV": 0.0, "states_at_fermi_level_per_eV_per_atom": 0.61, "unenhanced_sommerfeld_coefficient_mJ_per_K2_per_mol_of_atoms": 1.44, "density_g_per_cm3": 5.74, "volume_Å3_per_atom": 12.35, "magnetic_order": "antiferromagnetic", "kind_of_order_is_decided_in_this_method": true, "net_moment_μB_per_formula_unit": 0.0, "dimensions_of_bonding": 3, "is_polar": false, "nearest_neighbours_Å": {"Fe–Al": 2.46, "Cu–Al": 2.58}, "neighbours": {"Fe": "8 Al (4 at 2.46 and 4 at 2.52 Å), 1 Cu at 2.87 Å and 5 Fe (1 at 2.88 and 4 at 2.93 Å)", "Cu": "8 Al at 2.58 Å, 2 Fe at 2.87 Å and 4 Cu at 2.93 Å", "Al1": "8 Fe at 2.52 Å and 6 Al (2 at 2.77 and 4 at 2.93 Å)", "Al2": "4 Fe at 2.46 Å, 4 Cu at 2.58 Å and 5 Al (1 at 2.77 and 4 at 2.93 Å)"}, "lowest_mixture_of_other_formulas": [{"formula": "FeCuAl2", "space_group": "P4/mmm", "share_of_atoms": 0.667, "formation_energy_eV_per_atom": -0.254, "structure_is_from": "Alexandria"}, {"formula": "Fe3Al4", "space_group": "C2/m", "share_of_atoms": 0.233, "formation_energy_eV_per_atom": -0.251, "structure_is_by_analogy": true}, {"formula": "Fe2Al", "space_group": "P-3m1", "share_of_atoms": 0.1, "formation_energy_eV_per_atom": -0.227, "structure_is_from": "Alexandria"}], "energy_above_that_mixture_meV_per_atom": 44}, "structure": {"cell": {"a": 2.931, "c": 8.621}, "sites": [["Fe", "2g", 0, 0, 0.3331], ["Cu", "1a", 0, 0, 0], ["Al", "1d", 0.5, 0.5, 0.5], ["Al", "2h", 0.5, 0.5, 0.1787]], "relaxed_in": "r²SCAN", "before_relaxation": {"source": "a calculated one from the Alexandria database", "space_group": "P4/mmm", "cell": {"a": 2.931, "c": 8.556}, "sites": [["Fe", "2g", 0, 0, 0.3316], ["Cu", "1a", 0, 0, 0], ["Al", "1d", 0.5, 0.5, 0.5], ["Al", "2h", 0.5, 0.5, 0.1831]]}}, "notes_on_the_results": {"notes": ["The relaxed crystal is itself among the listed phases, one from Alexandria."]}, "run_times": {"relaxation_and_ground_state": ["The learned potential PET-OMat, first guess at the structure, which DFT may not use (6 atoms): 10 s on 4 vCPUs (AMD EPYC).", "r²SCAN single point, 34 runs: from 5 s (6 atoms, 432 k-points, light settings) to 37 s (12 atoms, 288 k-points, spin-polarised, light settings) on 4 vCPUs (Intel Xeon), summing to 9.2 min.", "r²SCAN single point (12 atoms, 576 k-points, spin-polarised): 24 s on 16 vCPUs (AMD EPYC).", "r²SCAN relaxation, 3 runs (6 atoms, spin-polarised): from 23 s (486 k-points, 5 steps) to 26 s (486 k-points, 6 steps) on 4 vCPUs (Intel Xeon), summing to 73 s.", "r²SCAN relaxation, 3 runs (spin-polarised): from 12 s (6 atoms, 486 k-points, 5 steps) to 14 s (12 atoms, 216 k-points, 7 steps) on 16 vCPUs (Intel Xeon), summing to 39 s.", "r²SCAN single point with band energies (12 atoms, 576 k-points, bands at 160 k-points, spin-polarised): 14 s on 16 vCPUs (Intel Xeon).", "Together these used 63 vCPU-minutes."]}}